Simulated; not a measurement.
{"formula": "Na2MnGeO4", "space_group": "Pc", "property": "surface energy and band edges", "of": {"face": "(0 1 1)", "terminations": ["Na, with O at 0.34 Å beneath it as cut", "Na, with O at 0.15 Å and Na at 0.40 Å beneath it as cut"]}, "method": {"name": "r²SCAN+U (U = 1.7 eV on Mn) on a slab", "program": "dft"}, "notes": ["The cut breaks 8.1 Na–O (2.28 to 2.34 Å) and 4.0 Mn–O (2.05 to 2.06 Å) bonds per nm², for the two new faces together.", "The slab's two sides differ, so its energy and stress are their means, and any pair of numbers is in the order of the terminations.", "With a U, the d or f electrons at a face may have several states, and no other was sought.", "The slab is bare and stoichiometric. A learned potential (PET-OMat) chose its cut.", "The remaining notes are on the crystal's structure and ground state.", "In our tests on oxides of divalent Mn or Ni, the gap in r²SCAN with a U was mostly too narrow, by up to 1.8 eV.", "r²SCAN+U can choose the wrong magnetic order, or give one to a crystal that really has none."], "caution": "Some of these results are doubtful; see the notes after them.", "values": {"mean_surface_energy_J_per_m2": null, "ionisation_energy_eV": null, "electron_affinity_eV": null}, "structure": {"cell": {"a": 5.41, "b": 5.768, "c": 8.92, "beta": 127.16}, "sites": [["Na", "2a", 0, 0.1676, 0], ["Na", "2a", 0.2529, 0.3226, 0.7555], ["Mn", "2a", 0.7383, 0.32, 0.2478], ["Ge", "2a", 0.4872, 0.1813, 0.5021], ["O", "2a", 0.1435, 0.1995, 0.4823], ["O", "2a", 0.4131, 0.3004, 0.2967], ["O", "2a", 0.5941, 0.1125, 0.0217], ["O", "2a", 0.7799, 0.336, 0.7054]], "relaxed_in": "r²SCAN+U (U = 1.7 eV on Mn)", "starting_structure": "a calculated one from the Open Quantum Materials Database", "slab": {"atoms": 160, "thickness_A": 22.4, "surface_cell": {"a": 9.15, "b": 10.82, "gamma": 90.1}}}, "ground_state": {"method": "r²SCAN+U", "program": "dft", "energy_above_hull_meV_per_atom": 0, "magnetic_order": "antiferromagnetic"}, "notes_on_the_results": {"notes": ["As cut, the slab has an electric field inside, from a polar cut or from charge that passes between its sides, and it wasn't relaxed. Another termination of this face needn't have one. Such a field tilts a slab's levels, and makes its energy depend on its thickness. So its figures are unreliable, and none is given as a value."], "on_the_method": {"known_error": "None applies, since it gives no value."}}, "run_times": {"this_property": ["The learned potential PET-OMat, first guess at the structure, which DFT may not use (32 atoms): 11 s on 4 vCPUs (AMD EPYC).", "The learned potential PET-OMat, screening and relaxations of candidate slabs, 5 runs: from 2.1 min (at most 96 atoms, 1 face) to 7.8 min (at most 200 atoms, 5 faces) on 16 vCPUs, summing to 22 min.", "r²SCAN+U relaxation in a fixed cell, 4 runs (4 k-points, spin-polarised, cell with vacuum, 5 steps): from 33 s (64 atoms) to 4.2 min (160 atoms) on 16 vCPUs (AMD EPYC), summing to 8.1 min.", "r²SCAN+U single point, 22 runs (spin-polarised): from 26 s (32 atoms, 36 k-points) to 18 min (96 atoms, 36 k-points, cell with vacuum) on 16 vCPUs (AMD EPYC), summing to 1.9 h.", "r²SCAN+U single point, 2 runs (160 atoms, spin-polarised, cell with vacuum): 20 min (30 k-points) and 21 min (35 k-points) on 32 vCPUs (AMD EPYC).", "r²SCAN+U single point with band energies, 3 runs (spin-polarised): from 15 s (32 atoms, 16 k-points, bands at 1 k-point) to 13 min (160 atoms, 6 k-points, bands at 14 k-points, cell with vacuum) on 16 vCPUs (AMD EPYC), summing to 18 min.", "HSE06 single point, 3 runs (spin-polarised): from 47 s (32 atoms, 16 k-points) to 7.9 min (96 atoms, 4 k-points, cell with vacuum) on 16 vCPUs (AMD EPYC), summing to 11 min.", "Together these used 68 vCPU-hours.", "These runs were for 7 cuts of its faces together."]}}